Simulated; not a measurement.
{"formula": "SrCaAgSb", "space_group": "F-43m", "property": "infrared spectrum", "method": {"name": "r²SCAN+rVV10, from the harmonic vibrations at Γ and the Born charges, with the response to a field in r²SCAN", "program": "dft", "known_error": "In our tests of r²SCAN on 200 measured infrared and Raman lines of 41 crystals, half of the frequencies were within 1.6% and nine in ten within 7%, soft ones worst, but no intensity was compared with a measurement."}, "notes": ["By symmetry, the optical modes are 3T2, seen in both Raman and infrared spectra.", "Only a few kinds of bond are examined in naming a mode's motion, so it may also stretch others.", "The lines are at their harmonic, transverse frequencies. Stability away from Γ wasn't calculated. Intensities are areas, averaged over directions and for a mole of the formula as it's written. A relative one has the largest as 100. Only the main shares of the kinetic energy are given.", "The values leave out spin–orbit coupling."], "caution": "Some of these results are doubtful; see the notes after them.", "structure": {"cell": {"a": 7.694}, "sites": [["Sr", "4a", 0, 0, 0], ["Ca", "4b", 0.5, 0.5, 0.5], ["Ag", "4c", 0.25, 0.25, 0.25], ["Sb", "4d", 0.75, 0.75, 0.75]], "relaxed_in": "r²SCAN+rVV10", "starting_structure": "a calculated one from the Alexandria database"}, "values": {"infrared_active_lines": 3, "strongest_line_cm-1": null}, "ground_state": {"method": "r²SCAN+rVV10", "program": "dft", "energy_above_hull_meV_per_atom": 113, "magnetic_order": "none"}, "notes_on_the_results": {"notes": ["In r²SCAN+rVV10 the least direct gap is only 0.29 eV, under our limit of 0.3 eV, below which the response to a field may not be converged. So the spectrum's numbers are only as calculated, and none but the number of lines counts as a value.", "The Born charges, as means over directions and each element's atoms, are 3.19 for Sr, 3.08 for Ca, −0.24 for Ag and −6.03 for Sb. A flat surface's strongest phonon polariton, at which the permittivity is −1, lies at 159 cm⁻¹, and most of its motion is that of lines of higher frequency than the one at 124 cm⁻¹.", "The highest longitudinal wave lies at 159 cm⁻¹.", "The remaining notes are on the crystal's structure and ground state.", "In r²SCAN+rVV10, a gap as narrow as this crystal's is often half the real one, or less."]}, "run_times": {"this_property": ["r²SCAN+rVV10 finite-difference Γ-point phonons with their ground state (4 atoms, 7×7×7 k-mesh): 25 s on 16 vCPUs (Intel Xeon).", "r²SCAN DFPT permittivity and Born charges with their ground state (4 atoms, 7×7×7 k-mesh, 11×11×11 k-mesh for the density and further k-points of its own for the field's response): 4.4 min on 4 vCPUs (Intel Xeon).", "Together these used 24 vCPU-minutes."]}}